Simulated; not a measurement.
{"formula": "La2EuS4", "space_group": "I-42d", "property": "refractive index and optical absorption", "method": {"name": "r²SCAN by independent particles, moved to HSE06's gap, without excitons, local fields, phonons or spin–orbit coupling", "program": "dft", "known_error": "We have no test on magnets, and in our tests on 54 other crystals with direct gaps over 1.2 eV, it missed the refractive index measured below the gap by 3% on average."}, "notes": ["The onsets share the error of HSE06's gap. In our tests on three rock-salt chalcogenides of divalent europium, HSE06's gap was 1 to 1.5 eV narrower than the measured one, and we have no test on its other compounds.", "The remaining notes are on the crystal's structure and ground state.", "r²SCAN can make the volume of a compound of divalent Eu 5% too small.", "r²SCAN puts europium's filled 4f states too high, so the real gap may be much wider than r²SCAN's.", "r²SCAN can choose the wrong magnetic order, or give one to a crystal that really has none."], "caution": "Some of these results are doubtful; see the notes after them.", "structure": {"cell": {"a": 8.772, "c": 8.726}, "sites": [["La", "8d", 0.3705, 0.25, 0.125], ["Eu", "4a", 0, 0, 0], ["S", "16e", 0.0737, 0.1763, 0.304]], "relaxed_in": "r²SCAN", "starting_structure": "a calculated one from the Alexandria database"}, "values": {"refractive_index_at_long_wavelengths": 2.59, "electronic_permittivity": 6.7, "refractive_index_at_589_nm": 3.1, "refractive_index_at_589_nm_by_polarisation": {"across c": 3.03, "along c": 3.23}, "birefringence_at_long_wavelengths": 0.033, "birefringence_at_589_nm": 0.197, "abbe_number": null, "onset_of_direct_absorption_at_1_per_μm_eV": 1.88, "onset_above_band_gap_eV": 0.09, "onset_of_direct_absorption_at_10_per_μm_eV": 2.23, "direct_absorption_at_589_nm_per_μm": 3.6, "efficiency_of_an_ideal_solar_cell_0.5_μm_thick_by_direct_absorption_percent": 23.8}, "ground_state": {"method": "r²SCAN", "program": "dft", "energy_above_hull_meV_per_atom": 0, "magnetic_order": "ferromagnetic", "kind_of_order_is_decided_in_this_method": false}, "notes_on_the_results": {"notes": ["Every transition is moved up by 1.40 eV, which makes the least direct gap 1.79 eV, as in HSE06. That is also its band gap, to within 0.02 eV.", "The transition across r²SCAN's least direct gap, at Γ, is forbidden or nearly so: its Kane energy 2|p|²/m is under 0.01 eV. The first transition at that point whose mean Kane energy is 1 eV or more lies 2.79 eV higher.", "Some polarisation reaches 1 per μm at 1.86 eV, and at 2.04 eV all of them do, a spread of 0.18 eV. By axis, it is first reached at 1.86 eV across c and 2.04 eV along c.", "Up to 9 eV, the mean ε₂, smoothed by 0.1 eV, has peaks of 4.8 at 2.4 eV, 10 at 5.9 eV and 9.3 at 7.7 eV.", "Light of 589 nm lies above the direct gap, so the index there is the real part of a complex one, which we haven't tested and which can change fast with the wavelength. The mean index doesn't rise from 656 nm to 486, where it is 2.94 and 2.50, so it has no Abbe number.", "Sunlight (AM1.5G) offers 20.1 mA/cm² above the band gap of 1.78 eV, of which a film 500 nm thick on a mirror, with no reflection at its front, absorbs 17.5. With only the radiative loss of a perfect absorber with that gap, a film's efficiency would be 23.8%. That is as uncertain as the absorption near the edge.", "The shift exceeds the gap that it corrects, so the strength of the absorption near the edge is uncertain. Where that absorption is strong, the index is uncertain too, even at long wavelengths. In a magnet one shift for all transitions is crude, and those within an ion's own shell, which colour many such crystals, are missing. r²SCAN misplaces the f levels of La and Eu, so the transitions from or to them are unreliable.", "The remaining notes are on the crystal's structure and ground state.", "Learned potentials relaxed some other structures of this formula and put them higher, and DFT didn't calculate them, so one may still be lower.", "The magnetic order is undecided, since the lowest states are too close to rank with confidence.", "The gap depends on the order: in r²SCAN and on the same k-points, another state, with opposed spins and no net moment, has a gap that is 0.10 eV wider."]}, "run_times": {"this_property": ["HSE06 single point with band energies (14 atoms, 3×3×3 k-mesh, bands at 4 k-points, spin-polarised): 86 s on 16 vCPUs (Intel Xeon).", "r²SCAN single point with independent-particle optics (14 atoms, 6×6×6 k-mesh, 204 bands, k·p interpolation between the k-points, spin-polarised): 1.9 min on 16 vCPUs (Intel Xeon).", "r²SCAN single point with independent-particle optics (14 atoms, 6×6×6 k-mesh, 1 k-point for the optics, 90 empty bands, spin-polarised): 48 s on 16 vCPUs (AMD EPYC).", "Together these used 65 vCPU-minutes."]}}